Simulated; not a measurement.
{"formula": "Au2GaTa2Se4", "space_group": "P3m1", "property": "plasma frequency and Fermi velocity", "method": {"name": "r²SCAN+rVV10", "program": "The DFT code and BoltzTraP2 26.3.1", "known_error": "In our tests on 28 metals, its plasma frequencies missed the measured ones by 13% in the median and were mostly too high, most of all in the magnets Fe and FeSn, at 1.7 and 2.6 times the measured."}, "notes": ["BoltzTraP2 interpolated the bands from 1251 irreducible k-points. The sums over the Fermi surface are at 300 K, without spin–orbit coupling. The plasma frequency is Drude's, unscreened. All electrons are taken to have one mean free path λ, which isn't calculated. Correlations that make electrons heavier are left out.", "These are the figures of the magnetic order that is given, and can change much with that order.", "The remaining notes are on the crystal's structure and ground state.", "The magnetic orders were compared without spin–orbit coupling, which is strong on Ta, and can change which is lowest."], "caution": "The crystal's structure or ground state is in some doubt; see the notes after the results.", "values": {"plasma_frequency_eV": 2.99, "rms_fermi_velocity_1e5_m_per_s": 4.19, "resistivity_times_mean_free_path_1e-16_ohm_m2": 26.0, "lowest_plasma_frequency_eV": 0.26, "highest_plasma_frequency_eV": 3.66, "resistivity_times_mean_free_path_along_best_axis_1e-16_ohm_m2": 17.4, "resistivity_times_mean_free_path_along_worst_axis_1e-16_ohm_m2": null}, "structure": {"cell": {"a": 3.419, "c": 18.513}, "sites": [["Au", "1a", 0, 0, 0], ["Au", "1a", 0, 0, 0.1812], ["Ga", "1b", "1/3", "2/3", 0.0899], ["Ta", "1a", 0, 0, 0.7612], ["Ta", "1b", "1/3", "2/3", 0.4122], ["Se", "1a", 0, 0, 0.3223], ["Se", "1a", 0, 0, 0.5016], ["Se", "1b", "1/3", "2/3", 0.671], ["Se", "1b", "1/3", "2/3", 0.8524]], "relaxed_in": "r²SCAN+rVV10", "starting_structure": "a calculated one from the Alexandria database"}, "ground_state": {"method": "r²SCAN+rVV10", "program": "dft", "energy_above_hull_meV_per_atom": 99, "magnetic_order": "antiferromagnetic", "kind_of_order_is_decided_in_this_method": false}, "notes_on_the_results": {"notes": ["The plasma frequency is 3.66 eV in the ab plane and 0.26 along c, with a root mean square of 2.99. On their own k-mesh, these sums have 0.41 states per eV and atom at the Fermi level.", "The resistivity times λ is 17.4 × 10⁻¹⁶ Ω m² in the ab plane and 2200 along c, with a harmonic mean of 26.0. A product of over 999 isn't given as a value, since it is only rough, and the k-mesh's noise can make it far too low.", "The remaining notes are on the crystal's structure and ground state.", "The magnetic order is undecided, since the lowest states are too close to rank with confidence. DFT often gives a metal weak moments that the real one lacks, so this one's may not be real.", "Spin–orbit coupling takes the ground state's largest spin moment from 0.34 to 0.23 μB."]}, "run_times": {"this_property": ["r²SCAN+rVV10 single point with band energies, 12 runs (18 atoms, 450 k-points, spin-polarised): from 75 s (bands at 80 k-points) to 13 min (bands at 417 k-points) on 16 vCPUs, summing to 65 min.", "BoltzTraP2, band interpolation and Boltzmann transport, 5 runs (18 atoms, 16 bands): from 9 s (169 irreducible k-points) to 21 s (1,251 irreducible k-points) on 4 vCPUs (AMD EPYC), summing to 69 s.", "Together these used 17 vCPU-hours."]}}